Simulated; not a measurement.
{"formula": "NiRu4Ir", "space_group": "Amm2", "property": "Bader charges", "method": {"name": "r²SCAN, with Bader's analysis of the density", "program": "our DFT code", "known_error": "In our tests on over 100 crystals, our DFT code's and VASP's mean charges of an element differed by 0.01 e in the median, and by about 0.3 e at most, in perchlorates, where our DFT code's match a calculation with all the electrons."}, "notes": ["Sites are numbered by element in the order of the structure's list, and are given only where an element's atoms differ by 0.05 e or more.", "A Bader charge is not an oxidation state: in a salt it's usually smaller, and in an alloy it also counts how the atoms share the space.", "Our own script averages the atoms' charges, and gives any maximum of the density on a bond between two like atoms of a non-metal or metalloid to those atoms.", "Electrons between the atoms, as in an electride, count as an atom's unless the density has a maximum there.", "The values leave out spin–orbit coupling."], "values": {"mean_charges_e": {"Ni": 0.04, "Ru": 0.08, "Ir": -0.35}, "charges_of_unlike_sites_e": {"Ru1": 0.14, "Ru2": 0.08, "Ru3": 0.04, "Ru4": 0.05}, "mean_basin_volumes_Å3": {"Ni": 10.6, "Ru": 13.4, "Ir": 14.9}}, "structure": {"cell": {"a": 4.234, "b": 2.699, "c": 13.854}, "sites": [["Ni", "2a", 0, 0, 0], ["Ru", "2a", 0, 0, 0.3347], ["Ru", "2a", 0, 0, 0.6651], ["Ru", "2b", 0.5, 0, 0.1064], ["Ru", "2b", 0.5, 0, 0.4483], ["Ir", "2b", 0.5, 0, 0.7784]], "relaxed_in": "r²SCAN", "starting_structure": "a calculated one from the Alexandria database"}, "ground_state": {"method": "r²SCAN", "program": "our DFT code", "energy_above_hull_meV_per_atom": 68, "magnetic_order": "none"}, "run_times": {"this_property": ["Our DFT code, r²SCAN single point with Bader charges (6 atoms, 1,080 k-points): 83 s on 4 vCPUs (Intel Xeon)."]}}